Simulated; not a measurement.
{"property": "formation energy and charge levels of a defect in a 2D semiconductor or insulator", "host": "monolayer ZrNCl (β)", "formula": "ZrNCl", "defect": "Se on a site of N", "symbol": "Se_N", "series": ["Atoms on a site of N, in monolayer ZrNCl, with what is put in changing", "Monolayers with Se on the site of an anion, with the host changing"], "method": "Plane-wave PAW DFT in our DFT code, on a free-standing monolayer that repeats only in its plane, with no symmetry and no vibrations. r²SCAN+rVV10 made 69 rough relaxations in a cell of 72 sites at one k-point, from different sites, remade bonds, random moves and net spins, and from the lowest neutral shapes among 120 relaxations in a learned potential. The search had no starts from the learned potential PET-MAD. In 3,051 other cases its starts gave a neutral form over 0.1 eV (4% of a typical gap) below the other first starts' in 1.0%, and such a form of another defect in 2.4%. That test covered only neutral states. r²SCAN+rVV10 relaxed the lowest few at each charge in the main cell of 162 sites at Γ, and HSE06, which has no dispersion here, relaxed the lowest few of those, and each charge's shape at the next. r²SCAN+rVV10 also tried HSE06's lowest. rev-vdW-DF2 relaxed only r²SCAN+rVV10's lowest, or failing that HSE06's. Each of these three functionals has its own lattice, which is held. Forces were brought under 0.025 eV/Å. The charges from −2 to +2 were tried. The screened hybrid is a single point on HSE06's structure. It is r²SCAN with a share of exact exchange that follows the sheet's calculated screening, from 16% at short range to 100% at long range. Spin–orbit coupling is only in the values that name it, which are single points with any moment along the normal. Each listed charge's lowest state in the main cell was tested by our DFT code's search for lower electronic states. A charged cell is corrected to a lone defect by our own form of the dielectric-slab correction (after Komsa and others, Phys. Rev. X 4, 031044), with r²SCAN+rVV10's static polarisabilities and the far atoms' potentials.", "lab_check_and_known_error": "This kind missed its lab check for levels, sites and ionisation energies, and passed it for the type of doping. The levels were measured by tunnelling in Mo and W dichalcogenides on substrates, while these sheets are free, and are themselves uncertain by 0.1 to 0.35 eV. With spin–orbit shifts added, HSE06's one-electron levels missed 21 measured depths by 0.30 eV on average (14% of the gap, against a mark of 10%), mostly by being shallower, and ordered 87% of clearly different pairs rightly. Its charge transition levels missed 12 by 0.29 eV (15%), the screened hybrid's by 0.27 (14%), and both ordered only 55% rightly. HSE06 had the measured type of doping in 24 of 26 cases, and the site, shape or spin in 10 of 14, some of them measured on thicker crystals, and two hosts' ionisation energies missed by 3% on average. Before doubtful measurements were set aside those were 25 of 29, 10 of 15 and, for three hosts, 6%. No formation energy was checked against a measurement. In r²SCAN+rVV10, and mostly in Mo and W dichalcogenides, a cell about twice as large moved formation energies and levels by 0.02 eV on average (under 1% of the mean energy or gap), though a shallow carrier's can move by 0.2. In that functional VASP repeated 49 formation energies to 0.02 eV on average (0.7% of their mean size), and 99 levels to under 0.01 eV (0.3% of the gap). In 59 cases from across this kind, a search with three times the starts found an HSE06 state that was over 0.1 eV lower (4% of a typical gap) at 10 of 195 charges, by up to 0.85 eV, though at none in a Mo or W dichalcogenide.", "definitions": "A defect counts as named while its guests stay near their sites and no other atom leaves its own by most of a bond. Other defects of the same atoms, such as swaps, weren't searched in full. Charge transition levels are thermodynamic, between the lowest shapes and spins found at each charge, and include the weakly screened energy of charging a sheet in vacuum. Of the band gaps, only the screened hybrid's and G₀W₀'s have that energy too, so a level just beyond another method's edge (a negative depth) can be inside a free sheet's gap. The screened hybrid's depths can be a few tenths of an eV too large, as its gap is mostly wider than G₀W₀'s and lacks spin–orbit coupling. A substrate or a dielectric would narrow the gap, and make donors and acceptors shallower. A carrier spreads over the cell if its mean weight on the outer half of the atoms is over 60% of that on all. A charge that is only such a carrier isn't counted, and a method that doesn't hold a charge has no value for its levels. A defect that is positive at mid-gap acts as a donor, and one that is negative as an acceptor, while a neutral one may still be a deep trap. There two charges are given where a level lies within 0.1 eV, and a neutral defect's spread carrier counts as given up. The screening length is 2π times the in-plane polarisability. One-electron levels are Kohn–Sham eigenvalues above that method's valence band, aligned by the far atoms with no charge correction. They're among the ten bands on either side of the last filled one, less those that spread over the cell. Without spin or spin–orbit coupling each holds two electrons. HSE06's solid reservoirs have r²SCAN+rVV10's cells, which are scaled to its own minimum unless they hold layers, chains or molecules. In a limit that is rich in one of the host's elements, the monolayer sets the other's, and no further compound is considered. A method in which the monolayer is unstable against its elements has no such limits. Heights count from the bent sheet, and nearest atoms are in Å from the defect's middle, with z along the normal. Moments are Hirshfeld's. A small v is a vacancy.", "notes": ["At the charge -1, HSE06 didn't hold a further electron at the defect.", "At the charge -2, HSE06 didn't hold a further electron at the defect.", "The charge +3 wasn't tried, and may be stable too.", "In HSE06 the charge +2 is stable over less than 0.15 eV, which is within the method's error."], "host_values": {"lattice_constants_Å": {"HSE06": [3.604], "r²SCAN+rVV10": [3.604], "rev-vdW-DF2": [3.609]}, "bonds_in_HSE06_Å": {"Zr–N": [2.13, 2.15], "Zr–Cl": [2.75]}, "band_gap_eV": {"HSE06": 2.89, "screened hybrid": 3.88, "r²SCAN+rVV10": 2.19, "rev-vdW-DF2": 1.91, "r²SCAN+rVV10 with spin–orbit coupling": 2.19, "G₀W₀ from r²SCAN, on HSE06's structure": 3.54}, "valence_band_from_the_vacuum_eV": {"HSE06": -7.43, "screened hybrid": -7.97, "r²SCAN+rVV10": -6.95, "rev-vdW-DF2": -6.88, "r²SCAN+rVV10 with spin–orbit coupling": -6.95}, "static_screening_length_in_r²SCAN+rVV10_Å": 63.2, "carriers_trapped_by_the_perfect_sheet": {"about": "In the same cells and methods, the sheet with no defect was searched for a pair of holes or of electrons that traps itself, from joined atoms and broken bonds, and in HSE06 for a single carrier, from a few distortions. A positive depth means that they are lower trapped than in the band, and a negative one that the state is metastable. No barrier to trapping was calculated, and none of this was checked against a measurement.", "states": [{"carriers": "two holes", "structure_in_HSE06": "Of the host's atoms, these have drawn together: N–N from 2.69 to 1.55 Å.", "transition": "(+2/0)", "above_the_valence_band_eV": {"HSE06": -0.13, "screened hybrid": 0.3, "r²SCAN+rVV10": -0.67}}]}, "formation_energy_eV_per_formula_unit": {"HSE06": -5.98, "r²SCAN+rVV10": -6.49, "rev-vdW-DF2": -5.94}}, "formation_energy_when_neutral_eV": {"caution": "Some of these results are doubtful; see the notes after them.", "from solid Se (P3_121) and N₂ gas": {"HSE06": 4.15, "r²SCAN+rVV10": 4.35, "rev-vdW-DF2": 4.12}, "notes_on_the_results": {"caution": ["A carrier spreads over the cell, so this value depends on the cell's size. In r²SCAN+rVV10 it moves by +0.21 eV from Γ to the zone's boundary."]}}, "charge_with_the_Fermi_level_at_mid_gap": {"HSE06": "+1", "screened hybrid": "+1", "r²SCAN+rVV10": "+1", "rev-vdW-DF2": "+1"}, "charges_stable_within_the_gap": {"HSE06": [2, 1, 0], "screened hybrid": [2, 1, 0]}, "charge_transition_levels": [{"transition": "(+2/+1)", "from_the_vacuum_eV": {"HSE06": -7.43, "screened hybrid": -7.43, "r²SCAN+rVV10": -7.33, "rev-vdW-DF2": -7.43, "r²SCAN+rVV10 with spin–orbit coupling": -7.33}, "above_the_valence_band_eV": {"HSE06": 0.0, "screened hybrid": 0.54, "r²SCAN+rVV10": -0.38, "rev-vdW-DF2": -0.55, "r²SCAN+rVV10 with spin–orbit coupling": -0.38}, "below_the_conduction_band_eV": {"HSE06": 2.89, "screened hybrid": 3.34, "r²SCAN+rVV10": 2.57, "rev-vdW-DF2": 2.46, "r²SCAN+rVV10 with spin–orbit coupling": 2.57}, "notes_on_the_results": {"caution": ["In HSE06 the perfect sheet's own level for trapped holes is deeper than this one or within 0.2 eV of it, so in this step the defect holds them little better, if at all."]}}, {"transition": "(+1/0)", "caution": "Some of these results are doubtful; see the notes after them.", "from_the_vacuum_eV": {"HSE06": -4.98, "screened hybrid": -4.95, "r²SCAN+rVV10": -5.13, "rev-vdW-DF2": -5.33, "r²SCAN+rVV10 with spin–orbit coupling": -5.13}, "above_the_valence_band_eV": {"HSE06": 2.45, "screened hybrid": 3.01, "r²SCAN+rVV10": 1.82, "rev-vdW-DF2": 1.55, "r²SCAN+rVV10 with spin–orbit coupling": 1.82}, "below_the_conduction_band_eV": {"HSE06": 0.44, "screened hybrid": 0.87, "r²SCAN+rVV10": 0.37, "rev-vdW-DF2": 0.36, "r²SCAN+rVV10 with spin–orbit coupling": 0.38}, "notes_on_the_results": {"caution": ["A carrier spreads over the cell, so this is a shallow, band-like level whose depth is mostly set by the cell's size, above all in the screened hybrid. In r²SCAN+rVV10 it moves by +0.20 eV from Γ to the zone's boundary."]}}], "agreement_of_the_methods": "HSE06, r²SCAN+rVV10 and rev-vdW-DF2 agree on the sign of the formation energy from the elements, and span 0.23 eV, or 5% of the largest. HSE06, screened hybrid, r²SCAN+rVV10 and rev-vdW-DF2 agree on its charge at mid-gap. From the vacuum, the 4 functionals' (+2/+1) levels span 0.10 eV, or 3% of HSE06's gap. From the vacuum, the 4 functionals' (+1/0) levels span 0.38 eV, or 13% of HSE06's gap.", "states": [{"charge": 2, "method": "HSE06", "net_spin_μB": 1, "structure": "One Se lies 0.43 Å sideways from a site of N, with 4 Zr at 2.55 and 2.59 (×3) Å. From it, that site's other neighbours are 3 N at 2.50 and 2.89 (×2) Å and 1 Cl at 3.21 Å. Of the host's atoms, these have drawn apart: N–Zr from 2.15 to 3.35 Å.", "largest_moments_μB": ["N 0.56", "Se 0.16"], "Bader_charges_e": ["Se -0.90"], "one_electron_levels_in_the_gap_eV": {"HSE06": ["0.02: up, filled, 49% on N, 21% on Se, 19% on Cl, 11% on Zr", "2.01: down, empty, 49% on N, 23% on Zr, 14% on Cl, 14% on Se"], "r²SCAN+rVV10 with spin–orbit coupling": ["1.20: empty"]}, "charge_correction_eV": 3.48, "nearest_atoms": ["Se 0.00 0.00 0.87", "Zr 2.38 -0.90 1.33", "Zr 0.42 2.51 1.33", "N -1.32 -0.76 -1.11", "Zr 0.45 0.26 -1.67", "Zr -1.90 -1.10 2.17", "N 2.18 -0.77 -0.86", "N 0.42 2.27 -0.86", "Cl 2.13 1.23 3.03", "N -1.58 -2.78 1.02", "N -3.20 0.02 1.02", "Cl 0.35 -1.99 3.36", "Cl -1.55 1.29 3.36", "N -1.42 3.34 0.89", "N 2.18 -2.90 0.89", "N 4.05 0.21 0.84", "N 2.21 3.40 0.84", "Zr -1.47 -2.90 -1.23", "Zr -3.25 0.18 -1.23", "Zr -3.21 2.24 1.38", "Zr 0.34 -3.90 1.38", "Zr -1.41 3.31 -1.28", "Zr 2.17 -2.88 -1.28", "N -3.19 2.20 -0.75", "N 0.31 -3.86 -0.75", "Zr 4.01 2.32 1.28", "Zr 4.02 0.22 -1.33", "Zr 2.20 3.38 -1.33"], "next_states_found": [{"higher_by_eV": {"HSE06": 0.53}, "net_spin_μB": 1, "structure": "One Se lies 0.29 Å outwards from a site of N, with 4 Zr at 2.49 (×3) and 2.71 Å. From it, that site's other neighbours are 3 N at 2.79 Å and 1 Cl at 3.03 Å."}]}, {"charge": 1, "method": "HSE06", "net_spin_μB": 0, "structure": "One Se lies 0.51 Å outwards from a site of N, with 4 Zr at 2.48 (×3) and 2.68 Å. From it, that site's other neighbours are 3 N at 2.97 Å and 1 Cl at 3.04 Å.", "Bader_charges_e": ["Se -0.99"], "one_electron_levels_in_the_gap_eV": {"HSE06": [], "r²SCAN+rVV10 with spin–orbit coupling": []}, "charge_correction_eV": 0.86, "nearest_atoms": ["Se 0.00 0.00 1.47", "Zr 0.00 0.00 -1.21", "Zr 2.15 -1.24 1.51", "Zr -2.15 -1.24 1.51", "Zr 0.00 2.48 1.51", "N -1.80 -1.04 -0.65", "N 1.80 -1.04 -0.65", "N 0.00 2.08 -0.65", "Cl -2.09 1.20 3.32", "Cl 0.00 -2.41 3.32", "Cl 2.08 1.21 3.32", "N -1.84 3.24 0.97", "N 3.72 -0.03 0.97", "N -1.89 -3.21 0.97", "N 1.88 -3.21 0.96", "N 1.84 3.24 0.96", "N -3.72 -0.03 0.96", "Zr -1.80 3.13 -1.19", "Zr 3.61 -0.01 -1.19", "Zr -1.82 -3.12 -1.19", "Zr -3.61 -0.01 -1.19", "Zr 1.81 -3.12 -1.19", "Zr 1.80 3.13 -1.19", "Zr 3.64 2.10 1.41", "Zr -3.64 2.10 1.41", "Zr 0.00 -4.20 1.41"], "next_states_found": [{"higher_by_eV": {"HSE06": 0.28}, "net_spin_μB": 0, "structure": "One Se lies 0.10 Å outwards and 0.31 Å sideways from a site of N, with 4 Zr at 2.53 (×3) and 2.59 Å. From it, that site's other neighbours are 3 N at 2.79 and 2.88 (×2) Å and 1 Cl at 3.19 Å. Of the host's atoms, these have drawn apart: N–Zr from 2.15 to 3.33 Å."}]}, {"charge": 0, "method": "HSE06", "net_spin_μB": 1, "structure": "One Se lies 0.55 Å outwards from a site of N, with 4 Zr at 2.48 (×3) and 2.70 Å. From it, that site's other neighbours are 3 N at 2.99 and 3.01 (×2) Å and 1 Cl at 3.05 Å.", "largest_moments_μB": ["Zr 0.06"], "Bader_charges_e": ["Se -1.01"], "electrons_spread_over_the_cell": 1, "one_electron_levels_in_the_gap_eV": {"HSE06": [], "r²SCAN+rVV10 with spin–orbit coupling": []}, "nearest_atoms": ["Se 0.00 0.00 1.52", "Zr -0.01 0.01 -1.18", "Zr -2.15 -1.23 1.50", "Zr -0.01 2.48 1.50", "Zr 2.15 -1.24 1.51", "N 1.78 -1.03 -0.65", "N 0.00 2.09 -0.65", "N -1.81 -1.05 -0.65", "Cl 2.10 1.22 3.35", "Cl 0.01 -2.43 3.35", "Cl -2.11 1.22 3.35", "N 3.72 0.00 0.97", "N 1.83 3.24 0.97", "N -1.90 -3.20 0.97", "N 1.86 -3.22 0.97", "N -1.85 3.25 0.97", "N -3.74 -0.02 0.97", "Zr 1.81 -3.12 -1.18", "Zr 3.60 -0.01 -1.18", "Zr -1.80 3.14 -1.19", "Zr -3.62 -0.01 -1.19", "Zr -1.82 -3.12 -1.18", "Zr 1.79 3.14 -1.19", "Zr -0.01 -4.20 1.41", "Zr 3.64 2.11 1.41", "Zr -3.64 2.10 1.41"], "next_states_found": [{"higher_by_eV": {"HSE06": 0.33}, "net_spin_μB": 1, "structure": "One Se lies 0.15 Å outwards and 0.29 Å sideways from a site of N, with 4 Zr at 2.52 (×2), 2.54 and 2.61 Å. From it, that site's other neighbours are 3 N at 2.81 and 2.91 (×2) Å and 1 Cl at 3.23 Å. Of the host's atoms, these have drawn apart: N–Zr from 2.15 to 3.26 Å."}]}], "lowest_neutral_shapes_of_the_search": [{"method": "r²SCAN+rVV10, roughly, in the small cell", "above_the_lowest_eV": 0.0, "net_spin_μB": 1, "structure": "One Se lies 0.32 Å outwards and 0.07 Å sideways from a site of N, with 4 Zr at 2.46 (×2), 2.49 and 2.61 Å. From it, that site's other neighbours are 3 N at 2.87 and 2.92 (×2) Å and 1 Cl at 3.10 Å."}, {"method": "r²SCAN+rVV10, roughly, in the small cell", "above_the_lowest_eV": 0.15, "net_spin_μB": 1, "structure": "One Se lies 0.07 Å outwards and 0.33 Å sideways from a site of N, with 4 Zr at 2.52 (×2), 2.55 and 2.59 Å. From it, that site's other neighbours are 3 N at 2.76 and 2.89 (×2) Å and 1 Cl at 3.28 Å. Of the host's atoms, these have drawn together: Zr–Zr from 3.60 to 3.23 Å (×2). Of the host's atoms, these have drawn apart: N–Zr from 2.17 to 3.27 Å."}, {"method": "r²SCAN+rVV10, roughly, in the small cell", "above_the_lowest_eV": 0.18, "net_spin_μB": 1, "structure": "One Se lies 0.33 Å sideways from a site of N, with 4 Zr at 2.54 (×3) and 2.59 Å. From it, that site's other neighbours are 3 N at 2.78, 2.85 and 2.88 Å and 1 Cl at 3.29 Å. Of the host's atoms, these have drawn apart: N–Zr from 2.17 to 3.42 Å."}], "run_times": ["r²SCAN+rVV10 single point in our DFT code (72 atoms): 18 s on 4 vCPUs (AMD EPYC).", "r²SCAN+rVV10 rough relaxations of the search, up to eight in turn, in our DFT code, 14 runs (72 atoms): 106 to 1,427 s each on 4 vCPUs (AMD EPYC 9755).", "relaxations with a learned potential, and not DFT (72 atoms): 6 s on one shared H100.", "r²SCAN+rVV10 single point in our DFT code, 5 runs (162 atoms): 46 to 236 s each on 16 vCPUs (AMD EPYC, AMD EPYC 9755, Intel Xeon 6975P-C).", "r²SCAN+rVV10 relaxation in our DFT code, 11 runs (162 atoms): 145 to 782 s each on 16 vCPUs (AMD EPYC 9755, Intel Xeon 6975P-C).", "HSE06 single point in our DFT code (162 atoms): 19 s on one H200.", "HSE06 relaxation in our DFT code, 13 runs (162 atoms): 15 to 36 s each on one H100.", "HSE06 search for a lower electronic state in our DFT code, 3 runs (162 atoms): 42 to 64 s each on one H100.", "r²SCAN+rVV10 search for a lower electronic state in our DFT code, 3 runs (162 atoms): 497 to 763 s each on 16 vCPUs (AMD EPYC 9755).", "screened hybrid single point in our DFT code (162 atoms): 34 s on one H200.", "screened hybrid single point with a search for a lower electronic state in our DFT code, 3 runs (162 atoms): 58 to 176 s each on one H100.", "rev-vdW-DF2 single point in our DFT code (162 atoms): 36 s on 16 vCPUs (AMD EPYC).", "rev-vdW-DF2 relaxation with a search for a lower electronic state in our DFT code, 3 runs (162 atoms): 200 to 572 s each on 16 vCPUs (AMD EPYC 9755, Intel Xeon 6975P-C).", "r²SCAN+rVV10 spin–orbit single point in our DFT code (162 atoms): 17 s on one H200.", "r²SCAN+rVV10 spin–orbit single point with a search for a lower electronic state in our DFT code, 3 runs (162 atoms): 32 to 70 s each on one H100."]}